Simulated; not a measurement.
{"formula": "Sc4AsPSe2", "space_group": "P2/m", "property": "relaxed structure and formation energy", "method": {"name": "r²SCAN", "program": "dft", "known_error": "On compounds other than oxides and halides in our tests, it missed measured formation enthalpies by 0.06 eV per atom and volumes by 1.6% on average. Its competing phases and elements may have used any of our builds. Put on one zero, their energies agreed within 0.13 meV per atom in nine of ten, but about one magnetic run in fifty ended in another state."}, "notes": ["A learned potential took the relaxation's first steps, and DFT finished it. No distortion of lower symmetry was looked for, except any that an order of spins or orbitals brings, so the crystal may be unstable against one.", "The hull is built from a list of measured and predicted phases of these elements, in the same method. Most of those were relaxed by a learned potential and then loosely by DFT, which in a few left the potential's cell as it was.", "In our tests the cohesive energies of 22 transition metals missed by 0.4 eV per atom on average, and a compound carries its elements' errors in proportion.", "The states at the Fermi level are averaged over about 0.1 eV.", "A label such as Sc1 counts that element's sites, in the structure's order.", "The formation energy is relative to hcp Sc (ferromagnetic in r²SCAN, unlike the real metal; the moments lower that metal by about 40 meV per Sc atom), black As (not its usual form), black P (measured enthalpies usually start from red P or else from white P, which lies higher) and trigonal Se.", "Our list of phases has no other structure of this formula, so none was compared."], "values": {"formation_energy_eV_per_atom": -1.803, "energy_above_hull_meV_per_atom": 11, "cohesive_energy_eV_per_atom": 5.23, "band_gap_eV": 0.0, "states_at_fermi_level_per_eV_per_atom": 0.42, "unenhanced_sommerfeld_coefficient_mJ_per_K2_per_mol_of_atoms": 0.99, "density_g_per_cm3": 4.59, "volume_Å3_per_atom": 20.07, "magnetic_order": "none", "dimensions_of_bonding": 3, "is_polar": false, "nearest_neighbours_Å": {"Sc–P": 2.62, "Sc–As": 2.67, "Sc–Se": 2.77}, "neighbours": {"Sc1": "2 P at 2.62 Å, 1 As at 2.67 Å, 3 Se (1 at 2.77 and 2 at 2.82 Å) and 7 Sc at 3.59 to 3.82 Å [ScP₂AsSe₃ octahedron, angles 86 to 94°]", "Sc2": "1 P at 2.62 Å, 2 As at 2.67 Å, 3 Se (2 at 2.77 and 1 at 2.82 Å) and 7 Sc at 3.65 to 3.82 Å [ScPAs₂Se₃ octahedron, angles 86 to 93°]", "As": "6 Sc at 2.67 Å", "P": "6 Sc at 2.62 Å", "Se1": "6 Sc at 2.82 Å", "Se2": "6 Sc at 2.77 Å"}, "lowest_mixture_of_other_formulas": [{"formula": "Sc2AsSe", "space_group": "P6_3/mmc", "share_of_atoms": 0.5, "formation_energy_eV_per_atom": -1.767, "structure_is_from": "Alexandria"}, {"formula": "Sc2PSe", "space_group": "P6_3/mmc", "share_of_atoms": 0.5, "formation_energy_eV_per_atom": -1.861, "structure_is_by_analogy": true}], "energy_above_that_mixture_meV_per_atom": 11}, "structure": {"cell": {"a": 6.629, "b": 3.824, "c": 6.706, "beta": 109.19}, "sites": [["Sc", "2m", 0.2633, 0, 0.7718], ["Sc", "2n", 0.2502, 0.5, 0.2318], ["As", "1a", 0, 0, 0], ["P", "1e", 0.5, 0.5, 0], ["Se", "1f", 0, 0.5, 0.5], ["Se", "1g", 0.5, 0, 0.5]], "relaxed_in": "r²SCAN", "before_relaxation": {"source": "a calculated one from the Alexandria database", "space_group": "P2/m", "cell": {"a": 6.642, "b": 3.833, "c": 6.721, "beta": 109.28}, "sites": [["Sc", "2m", 0.2639, 0, 0.7718], ["Sc", "2n", 0.2509, 0.5, 0.2324], ["As", "1a", 0, 0, 0], ["P", "1e", 0.5, 0.5, 0], ["Se", "1f", 0, 0.5, 0.5], ["Se", "1g", 0.5, 0, 0.5]]}}, "notes_on_the_results": {"notes": ["Through its 1 As, 2 P and 3 Se, Sc1 shares edges with 12 Sc, and corners with 6 Sc (Sc–P/As/Se–Sc 180°). Through its 2 As, 1 P and 3 Se, Sc2 shares edges with 12 Sc, and corners with 6 Sc (Sc–P/As/Se–Sc 180°).", "No lower state came from starting with parallel spins."]}, "run_times": {"relaxation_and_ground_state": ["The learned potential PET-MAD, first guess at the structure, which DFT may not use (8 atoms): 14 s on 4 vCPUs (AMD EPYC).", "r²SCAN single point, 4 runs (8 atoms): from 10 s (224 k-points, light settings) to 20 s (224 k-points, spin-polarised, light settings) on 4 vCPUs (AMD EPYC), summing to 60 s.", "r²SCAN single point (8 atoms, 560 k-points): 13 s on 16 vCPUs (Intel Xeon).", "r²SCAN relaxation (8 atoms, 240 k-points, 4 steps): 10 s on 16 vCPUs (AMD EPYC).", "r²SCAN single point with band energies (8 atoms, 250 k-points, bands at 384 k-points): 13 s on 16 vCPUs (AMD EPYC).", "Together these used 15 vCPU-minutes."]}}